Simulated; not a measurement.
{"formula": "LiNbO3", "space_group": "R3c", "property": "the elastic constants, and the bulk, shear and Young's moduli, in HSE06+D3", "method": {"name": "small strains in HSE06, starting from the crystal as relaxed in HSE06+D3", "program": "dft", "run_in": "HSE06+D3", "as_run": ["The DFT code strained the relaxed crystal in HSE06+D3. Its stresses are corrected for a coarse k-mesh by runs of r²SCAN+rVV10."], "in_general": "The crystal is relaxed in HSE06, with D3 dispersion if its ground state is in HSE06+D3 or has layers, chains or molecules, and strained slightly along each independent direction, in its magnetic order. Each cell's atoms are relaxed on a coarse k-mesh, and r²SCAN's change of stress on a fine one corrects for that, except in magnetic, correlated or nearly gapless insulators. The moduli are Hill's means at 0 K. The DFT code relaxes the crystal and each strained cell's atoms, and gives the stresses. Our own scripts combine them and fit the constants."}, "notes": ["The DFT code strained the relaxed crystal in HSE06+D3. Its stresses are corrected for a coarse k-mesh by runs of r²SCAN+rVV10."], "structure": {"cell": {"a": 5.066, "c": 13.716}, "sites": [["Li", "6a", 0, 0, 0], ["Nb", "6a", 0, 0, 0.2174], ["O", "18b", 0.0422, 0.3448, 0.2807]], "relaxed_in": "HSE06+D3", "starting_structure": "a measured one from the Crystallography Open Database"}, "values": {"bulk_modulus_in_HSE06+D3_in_GPa": 130, "shear_modulus_in_HSE06+D3_in_GPa": 75, "Young's_modulus_in_HSE06+D3_in_GPa": 189}, "notes_on_the_results": {"notes": ["Elastic constants in GPa (atoms relaxed under strains of about 1%, x along a and y in the plane of a and b): C₁₁ = 229, C₁₂ = 71.1, C₁₃ = 77.6, C₃₃ = 260, C₄₄ = 69.0, C₁₄ = 9.2.", "A polycrystal, by Hill's mean: bulk modulus 130 GPa, shear modulus 75.4 GPa, Young's modulus 189 GPa, Poisson's ratio 0.26.", "Held at the hybrid's lattice and not its own, and with its atoms relaxed, r²SCAN+rVV10 gives a bulk modulus of 140 GPa and a shear modulus of 77.2 GPa."]}, "run_times": {"this_calculation": ["r²SCAN+rVV10 relaxation in a fixed cell for the elastic constants (10 atoms, 6×6×6 k-mesh, 6 steps): 30 s on 4 vCPUs (AMD EPYC).", "r²SCAN+rVV10 relaxation in a fixed cell for the elastic constants, 4 runs (10 atoms, 6×6×6 k-mesh): from 30 s to 1.7 min (both of those: 8 steps) on 16 vCPUs, summing to 3.7 min.", "HSE06+D3 relaxation in a fixed cell for the elastic constants, 4 runs (10 atoms, 3×3×3 k-mesh): from 30 s (6 steps) to 2.3 min (7 steps) on 16 vCPUs (AMD EPYC), summing to 5.0 min.", "r²SCAN+rVV10 single point for the elastic constants, 8 runs (10 atoms): from 7 s (3×3×3 k-mesh) to 30 s (6×6×6 k-mesh) on 4 vCPUs, summing to 1.7 min.", "Together these used 2.5 vCPU-hours."]}}